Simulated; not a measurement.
{"formula": "Ti2NiPdAu2Al2", "space_group": "P-4m2", "property": "Mössbauer parameters", "of": {"nucleus": "197Au"}, "method": {"name": "r²SCAN", "program": "dft", "known_error": "Those of linear gold(I) were 11 to 38% too small, and those of square-planar gold(III) up to 1.9 mm/s off, most of all where the measured one is near zero."}, "notes": ["Spin–orbit coupling is left out, which can move the gradients at and beside Au. In our tests it moved some heavy elements' by next to nothing, and Bi's in Bi₂Se₃ by over half.", "The line was fitted to shifts from −1.47 to +2.45 mm/s, so one outside that range may be further off."], "values": {"sites": {"Au1": {"isomer_shift_mm_per_s": null, "quadrupole_splitting_mm_per_s": 0.25, "Vzz_1e21_V_per_m2": 2.4, "asymmetry": 0, "Vzz_axis": "along c"}, "Au2": {"isomer_shift_mm_per_s": null, "quadrupole_splitting_mm_per_s": -0.04, "Vzz_1e21_V_per_m2": -0.41, "asymmetry": 0, "Vzz_axis": "along c"}}}, "structure": {"cell": {"a": 4.36, "c": 6.374}, "sites": [["Ti", "2g", 0, 0.5, 0.2384], ["Ni", "1a", 0, 0, 0], ["Pd", "1c", 0.5, 0.5, 0.5], ["Au", "1b", 0.5, 0.5, 0], ["Au", "1d", 0, 0, 0.5], ["Al", "2g", 0, 0.5, 0.7546]], "relaxed_in": "r²SCAN", "starting_structure": "a calculated one from the Open Quantum Materials Database"}, "ground_state": {"method": "r²SCAN", "program": "dft", "energy_above_hull_meV_per_atom": 95, "magnetic_order": "none"}, "notes_on_the_results": {"notes": ["The parameters are for atoms at rest. Velocities are for the γ ray of 77.3 keV. The splitting has the sign of eQVzz, for the ground level's tabulated quadrupole moment Q of +547 mb (Stone, IAEA, INDC(NDS)-0833, 2021). A site's number counts its element's sites in the structure's order.", "At Au1 the isomer shift comes out as +4.94 mm/s.", "At Au2 the isomer shift comes out as +4.17 mm/s.", "By Löwdin's projections in the DFT code, Au1's d orbitals hold 9.52 electrons, and dxy + dx²−y² − (dxz + dyz)/2 − dz² is 0.00, with z along the axis of Vzz; Au2's d orbitals hold 9.56 electrons, and dxy + dx²−y² − (dxz + dyz)/2 − dz² is +0.01, with z along the axis of Vzz. These counts move charge from anions to cations, so they compare only between sites with like neighbours, and to about 0.03 electron. A positive imbalance makes Vzz more positive, but uneven p orbitals, which aren't counted, often outweigh it.", "The isomer shift is against a source in Pt, from the density at the nucleus by a straight line that is fitted to the measured shifts of 12 sites. It misses those by nearly a fifth of their range, so the shift isn't given as a value."]}, "run_times": {"this_property": ["r²SCAN single point with electric field gradients (8 atoms, 3,042 k-points): 2.3 min on 4 vCPUs (Intel Xeon).", "r²SCAN single point with electric field gradients on a coarser k-mesh as a check (8 atoms, 1,536 k-points): 25 s on 4 vCPUs (Intel Xeon).", "r²SCAN single point (8 atoms, 720 k-points): 35 s on 4 vCPUs (AMD EPYC).", "Together these used 13 vCPU-minutes."]}}